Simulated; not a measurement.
{"formula": "CaSn2Sb2", "space_group": "Cmcm", "property": "relaxed structure and formation energy", "method": {"name": "r²SCAN+rVV10", "program": "dft", "known_error": "On layered crystals in our tests, it missed measured formation enthalpies by 0.08 eV per atom and volumes by 1.9% on average. Its competing phases and elements may have used any of our builds. Put on one zero, their energies agreed within 0.13 meV per atom in nine of ten, but about one magnetic run in fifty ended in another state."}, "notes": ["The values with spin–orbit coupling rest on a further run, with no atom moved. All the others leave it out.", "The hull is built from a list of measured and predicted phases of these elements, in the same method. Most of those were relaxed by a learned potential and then loosely by DFT, which in a few left the potential's cell as it was.", "The states at the Fermi level are averaged over about 0.1 eV.", "A label such as Sn1 counts that element's sites, in the structure's order.", "The formation energy is relative to fcc Ca, grey Sn and rhombohedral Sb."], "values": {"formation_energy_eV_per_atom": -0.329, "energy_above_hull_meV_per_atom": 135, "cohesive_energy_eV_per_atom": 3.28, "band_gap_eV": 0.0, "states_at_fermi_level_per_eV_per_atom": 0.32, "unenhanced_sommerfeld_coefficient_mJ_per_K2_per_mol_of_atoms": 0.74, "density_g_per_cm3": 6.16, "volume_Å3_per_atom": 28.07, "magnetic_order": "none", "formation_energy_with_spin_orbit_eV_per_atom": -0.329, "band_gap_with_spin_orbit_eV": 0.0, "states_at_fermi_level_with_spin_orbit_per_eV_per_atom": 0.32, "dimensions_of_bonding": 2, "is_polar": false, "nearest_neighbours_Å": {"Sn–Sb": 3.13, "Sb–Sb": 3.16, "Sn–Sn": 3.16, "Ca–Sb": 3.29}, "neighbours": {"Ca": "8 Sb (4 at 3.29, 2 at 3.32 and 2 at 3.33 Å) and 4 Sn (2 at 3.81 and 2 at 3.85 Å)", "Sn1": "8 Sn (4 at 3.16, 2 at 3.65 and 2 at 3.68 Å), 2 Sb at 3.17 Å and 2 Ca at 3.81 Å", "Sn2": "2 Sb at 3.13 Å, 8 Sn (4 at 3.16, 2 at 3.65 and 2 at 3.69 Å) and 2 Ca at 3.85 Å", "Sb1": "4 Sn (2 at 3.13 and 2 at 3.17 Å) and 4 Ca at 3.29 Å", "Sb2": "4 Sb at 3.16 Å and 4 Ca (2 at 3.32 and 2 at 3.33 Å)"}, "lowest_mixture_of_other_formulas": [{"formula": "CaSn3Sb4", "space_group": "Pnma", "share_of_atoms": 0.457, "formation_energy_eV_per_atom": -0.302, "structure_is_by_analogy": true}, {"formula": "Ca5Sn2Sb6", "space_group": "Pbam", "share_of_atoms": 0.371, "formation_energy_eV_per_atom": -0.85, "structure_is_by_analogy": true}, {"formula": "Sn", "share_of_atoms": 0.171}], "energy_above_that_mixture_meV_per_atom": 124}, "structure": {"cell": {"a": 4.411, "b": 28.065, "c": 4.534}, "sites": [["Ca", "4c", 0, 0.1625, 0.25], ["Sn", "4c", 0, 0.5517, 0.25], ["Sn", "4c", 0, 0.9482, 0.25], ["Sb", "4c", 0, 0.3693, 0.25], ["Sb", "4c", 0, 0.7508, 0.25]], "relaxed_in": "r²SCAN+rVV10", "before_relaxation": {"source": "a calculated one from the Alexandria database", "space_group": "Cmcm", "cell": {"a": 4.579, "b": 26.792, "c": 4.615}, "sites": [["Ca", "4c", 0, 0.1597, 0.25], ["Sn", "4c", 0, 0.5518, 0.25], ["Sn", "4c", 0, 0.9512, 0.25], ["Sb", "4c", 0, 0.3654, 0.25], ["Sb", "4c", 0, 0.7499, 0.25]]}}, "notes_on_the_results": {"notes": ["DFT reaches this structure both by itself and after a learned potential has taken the relaxation's first steps. No distortion of lower symmetry was looked for, except any that an order of spins or orbitals brings, so the crystal may be unstable against one.", "The strongest bonds, judged by their lengths, form layers, and the shortest contact between those is Sn–Sn at 3.65 Å.", "The crystal lies 135 meV per atom above another structure of this formula, one from Alexandria in space group R-3m. That structure has a formation energy of −0.464 eV per atom and 30.4 Å³ per atom, and is listed with 5 atoms in its primitive cell. On its own mesh of k-points, that structure's gap is zero in r²SCAN+rVV10.", "No moments survive from a start with parallel spins."]}, "run_times": {"relaxation_and_ground_state": ["The learned potential PET-MAD, first guess at the structure, which DFT may not use (10 atoms): 9 s on 4 vCPUs (Intel Xeon).", "r²SCAN+rVV10 single point, 3 runs (10 atoms): from 14 s (120 k-points, light settings) to 29 s (30 k-points, spin-polarised) on 4 vCPUs (Intel Xeon), summing to 68 s.", "r²SCAN+rVV10 single point (10 atoms, 120 k-points, spin-polarised, light settings): 10 s on 16 vCPUs (Intel Xeon).", "r²SCAN+rVV10 relaxation, 5 runs (10 atoms): from 15 s (60 k-points, 4 steps) to 34 s (324 k-points, 9 steps) on 16 vCPUs (Intel Xeon), summing to 2.0 min.", "r²SCAN+rVV10 single point with band energies (10 atoms, 243 k-points, bands at 166 k-points): 36 s on 16 vCPUs (Intel Xeon).", "r²SCAN+rVV10 single point with density of states (10 atoms, 100 k-points, 800-point k-mesh for the density of states): 23 s on 16 vCPUs (Intel Xeon).", "r²SCAN+rVV10+SOC single point with density of states (10 atoms, 100 k-points, 800-point k-mesh for the density of states): 84 s on 16 vCPUs (Intel Xeon).", "Together these used 79 vCPU-minutes."]}}